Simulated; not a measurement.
{"formula": "Ba2SrCa", "space_group": "Immm", "property": "electric field gradients and quadrupole couplings", "method": {"name": "r²SCAN", "program": "dft", "known_error": "In our tests on 74 crystals, none a known magnet or with a U, 83 quadrupole couplings lay typically 10% from the measured ones, but small ones can be far off, and in four salts with nearly degenerate d orbitals Fe's Mössbauer splittings were mostly 1.6 to 3 times too large."}, "notes": ["The gradients are for atoms at rest. Vzz is the tensor's principal value of largest size. A coupling is the size of eQVzz/h, for the isotope's tabulated quadrupole moment Q (Stone, IAEA, INDC(NDS)-0833, 2021)."], "caution": "Some of these results are doubtful; see the notes after them.", "structure": {"cell": {"a": 5.026, "b": 6.66, "c": 13.789}, "sites": [["Ba", "4i", 0, 0, 0.2581], ["Sr", "2b", 0, 0.5, 0.5], ["Ca", "2d", 0.5, 0, 0.5]], "relaxed_in": "r²SCAN", "starting_structure": "a calculated one from the Alexandria database"}, "values": {"sites": {"Ba": {"Vzz_1e21_V_per_m2": 4.29, "asymmetry": 0.59, "Vzz_axis": "along b", "isotope": "137Ba", "quadrupole_coupling_size_MHz": 24.5, "highest_NQR_line_MHz": 12.9}, "Sr": {"Vzz_1e21_V_per_m2": -1.94, "asymmetry": 0.11, "isotope": "87Sr", "quadrupole_coupling_size_MHz": 14.3, "highest_NQR_line_MHz": 2.38}, "Ca": {"Vzz_1e21_V_per_m2": 0.74, "asymmetry": 0.76, "isotope": "43Ca", "quadrupole_coupling_size_MHz": 0.727, "highest_NQR_line_MHz": 0.146}}}, "ground_state": {"method": "r²SCAN", "program": "dft", "energy_above_hull_meV_per_atom": 25, "magnetic_order": "ferrimagnetic", "kind_of_order_is_decided_in_this_method": false}, "notes_on_the_results": {"notes": ["The run for the nuclei lost most of the crystal's weak moments, so its values aren't those of the magnetic state.", "At Sr and Ca, a coarser mesh of k-points may change the gradient by up to a quarter, or by 0.04 × 10²¹ V/m² where it is small.", "The remaining notes are on the crystal's structure and ground state.", "The magnetic order is undecided, since a rougher run with opposed spins, which are slight within the atomic spheres, ended near or below parallel spins and wasn't followed up. DFT often gives a metal weak moments that the real one lacks, so this one's may not be real."]}, "run_times": {"this_property": ["r²SCAN single point with electric field gradients, 2 runs (4 atoms, spin-polarised): 80 s (2,000 k-points) and 5.5 min (4,608 k-points) on 16 vCPUs (Intel Xeon)."]}}